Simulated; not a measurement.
{"formula": "Ti2RhZn", "space_group": "P4/mmm", "property": "relaxed structure and formation energy", "method": {"name": "r²SCAN", "program": "dft", "known_error": "On alloys and other crystals with few anions or none in our tests, it missed measured formation enthalpies by 0.05 eV per atom and volumes by 1.5% on average. Its competing phases and elements may have used any of our builds. Put on one zero, their energies agreed within 0.13 meV per atom in nine of ten, but about one magnetic run in fifty ended in another state."}, "notes": ["A learned potential took the relaxation's first steps, and DFT finished it. No distortion of lower symmetry was looked for, except any that an order of spins or orbitals brings, so the crystal may be unstable against one.", "The hull is built from a list of measured and predicted phases of these elements, in the same method. Most of those were relaxed by a learned potential and then loosely by DFT, which in a few left the potential's cell as it was.", "In our tests the cohesive energies of 22 transition metals missed by 0.4 eV per atom on average, and a compound carries its elements' errors in proportion.", "The states at the Fermi level are averaged over about 0.1 eV.", "The formation energy is relative to ω-Ti (lower in r²SCAN than its usual form), fcc Rh and hcp Zn.", "Our list of phases has no other structure of this formula, so none was compared."], "structure": {"cell": {"a": 4.34, "c": 3.184}, "sites": [["Ti", "2e", 0, 0.5, 0.5], ["Rh", "1a", 0, 0, 0], ["Zn", "1c", 0.5, 0.5, 0]], "relaxed_in": "r²SCAN", "before_relaxation": {"source": "a calculated one from the Alexandria database", "space_group": "P4/mmm", "cell": {"a": 4.236, "c": 3.396}, "sites": [["Ti", "2e", 0, 0.5, 0.5], ["Rh", "1a", 0, 0, 0], ["Zn", "1c", 0.5, 0.5, 0]]}}, "values": {"formation_energy_eV_per_atom": -0.484, "energy_above_hull_meV_per_atom": 89, "cohesive_energy_eV_per_atom": 4.55, "band_gap_eV": 0.0, "states_at_fermi_level_per_eV_per_atom": 0.76, "unenhanced_sommerfeld_coefficient_mJ_per_K2_per_mol_of_atoms": 1.79, "density_g_per_cm3": 7.31, "volume_Å3_per_atom": 14.99, "magnetic_order": "none", "dimensions_of_bonding": 3, "is_polar": false, "nearest_neighbours_Å": {"Ti–Rh": 2.69, "Ti–Zn": 2.69}, "neighbours": {"Ti": "4 Rh at 2.69 Å, 4 Zn at 2.69 Å and 6 Ti (4 at 3.07 and 2 at 3.18 Å)", "Rh": "8 Ti at 2.69 Å and 4 Zn at 3.07 Å", "Zn": "8 Ti at 2.69 Å and 4 Rh at 3.07 Å"}, "shortest_distances_of_other_pairs_Å": {"Rh–Rh": 3.18, "Zn–Zn": 3.18}, "lowest_mixture_of_other_formulas": [{"formula": "Ti2Rh", "space_group": "I4/mmm", "share_of_atoms": 0.536, "formation_energy_eV_per_atom": -0.667, "structure_is_from": "the Materials Project"}, {"formula": "TiZn2", "space_group": "P6_3/mmc", "share_of_atoms": 0.321, "formation_energy_eV_per_atom": -0.29, "structure_is_from": "the Materials Project"}, {"formula": "TiRh2Zn", "space_group": "Fm-3m", "share_of_atoms": 0.143, "formation_energy_eV_per_atom": -0.856, "structure_is_from": "the Materials Project"}], "energy_above_that_mixture_meV_per_atom": 89}, "notes_on_the_results": {"notes": ["No lower state came from starting with parallel or opposed spins. The first, coarse run had moments, which died in the relaxation."]}, "run_times": {"relaxation_and_ground_state": ["The learned potential PET-MAD, first guess at the structure, which DFT may not use (4 atoms): 11 s on 4 vCPUs (Intel Xeon).", "r²SCAN single point, 16 runs: from 3 s (4 atoms, 504 k-points, light settings) to 16 s (8 atoms, 252 k-points, spin-polarised, light settings) on 4 vCPUs (AMD EPYC), summing to 1.9 min.", "r²SCAN relaxation, 2 runs (4 atoms, 576 k-points, spin-polarised, 6 steps): 14 to 17 s each on 4 vCPUs (AMD EPYC).", "r²SCAN relaxation (4 atoms, 3,388 k-points, 5 steps): 16 s on 16 vCPUs (Intel Xeon).", "r²SCAN single point with band energies (4 atoms, 768 k-points, bands at 328 k-points): 9 s on 4 vCPUs (AMD EPYC).", "Together these used 15 vCPU-minutes."]}}